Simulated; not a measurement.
{"formula": "K2Cu(SO4)Cl2", "space_group": "Pnma", "property": "magnetic ordering temperature, exchange couplings and magnons", "method": {"name": "r²SCAN+U (U = 3 eV on Cu) fit to collinear orders' energies, with a classical Monte Carlo", "program": "The DFT code and UppASD 6.0.2", "known_error": "Our tests had too few crystals with such spins to give its error."}, "notes": ["These values belong to the calculated collinear order, which may well not be the real one, and another order would have others.", "The couplings are from the energies of collinear orders, with the relaxed crystal held. 10 runs were made, in cells of up to 80 atoms. The k-meshes have 6 to 12 points.", "The Curie–Weiss temperature is much rougher than an ordering temperature, and can have the wrong sign where couplings compete.", "With the same couplings, quantum spins S would have mean-field and Curie–Weiss temperatures (S + 1)/S times as large as these classical ones.", "With a U the couplings and magnons may still be too strong. Classical spins order too low, which can hide that in the temperature.", "The remaining notes are on the crystal's structure and ground state.", "In our tests on ten oxides and oxychlorides of divalent Cu, the gap in r²SCAN with a U missed measured ones by 0.4 eV on average, and was from 1.0 too narrow to 0.4 too wide.", "r²SCAN+U can choose the wrong magnetic order, or give one to a crystal that really has none."], "caution": "Some of these results are doubtful; see the notes after them.", "values": {"curie_temperature_K": null}, "structure": {"cell": {"a": 7.749, "b": 6.046, "c": 16.419}, "sites": [["K", "4c", 0.1175, 0.25, 0.2126], ["K", "4c", 0.1177, 0.25, 0.5954], ["Cu", "4c", 0.1196, 0.25, 0.9601], ["S", "4c", 0.1291, 0.25, 0.8016], ["Cl", "4c", 0.3389, 0.25, 0.0503], ["Cl", "4c", 0.3974, 0.25, 0.4527], ["O", "4c", 0.2754, 0.25, 0.8622], ["O", "4c", 0.4732, 0.25, 0.6429], ["O", "8d", 0.1323, 0.0507, 0.7511]], "relaxed_in": "r²SCAN+U (U = 3 eV on Cu)", "starting_structure": "a measured one from the Crystallography Open Database"}, "measured": ["The measured Néel temperature is 0.077 K, from the heat capacity, on a single crystal (Hälg et al., arXiv:1408.5749, 2014)."], "ground_state": {"method": "r²SCAN+U", "program": "dft", "energy_above_hull_meV_per_atom": 0, "magnetic_order": "ferromagnetic", "kind_of_order_is_decided_in_this_method": false}, "notes_on_the_results": {"notes": ["The fit is too poor for any of the figures below to be given as a value. Such a misfit comes from couplings of more than two spins, from orbitals that are filled differently in different orders, or from longer couplings than could be fitted.", "They are fitted to E = −Σ J e·e over pairs of unit vectors, so a positive J favours parallel spins. There are 4 couplings, out to 7.9 Å, which take in those of longer bonds. Of the couplings, 3 are too small to tell from none, and taken as none. The fit misses the energies by 0.12 meV per spin, where those energies span 0.46 meV per spin. The spins are Cu 1.0 μB, by the orders' net moments.", "The chief couplings in meV, each with the first atom's number of such neighbours: Cu–Cu −0.08 (2 at 3.78 Å).", "All of one atom's couplings add up to: Cu −0.16 meV.", "Cooled in UppASD, the model ends in a spiral or canted state, 0.16 meV per spin below this order. In that state the Cu–Cu pairs at 3.78 Å that are parallel in this order have a mean cosine of −1.00. The gain is under twice what the fit misses its own energies by, so it doesn't show which state is really lower.", "In a classical Monte Carlo (UppASD) it is disordered even at a twenty-fifth of the 0.62 K of mean field, so no ordering temperature or magnons are given. Its couplings of over a twentieth of the strongest join the spins only into chains. The Curie–Weiss temperature is −0.62 K for these classical spins.", "The remaining notes are on the crystal's structure and ground state.", "The magnetic order is undecided, since the lowest states are too close to rank with confidence.", "The gap depends on the order: in r²SCAN+U and on the same k-points, another state, with opposed spins and no net moment, has a gap that is 0.12 eV wider."]}, "run_times": {"this_property": ["r²SCAN+U single point, 10 runs (spin-polarised): from 13 s (40 atoms, 12 k-points) to 42 s (80 atoms, 8 k-points) on 16 vCPUs (AMD EPYC), summing to 4.9 min.", "UppASD, classical Heisenberg Monte Carlo temperature scan with the model's ground state (4 spins and 4 couplings per cell, supercells of some thousands of spins): 22 s on 16 vCPUs (AMD EPYC).", "Together these used 85 vCPU-minutes."]}}